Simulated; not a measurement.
{"formula": "Sc3In", "space_group": "P6_3/mmc", "property": "relaxed structure and ground state", "method": {"name": "MS2", "program": "VASP 6.6.1", "in_general": "The crystal is relaxed with density functional theory in VASP, a plane-wave PAW code, using MS2, a meta-GGA functional, with spin. DFT starts from a learned potential's guess (PET-MAD or PET-OMat) where that lies near the starting structure, and from the starting structure too where the guess goes far. A few collinear magnetic orders are tried wherever a moment survives, and the relaxation keeps the starting symmetry unless such an order lowers it. All this is at 0 K, for perfectly ordered crystals, without zero-point energy, spin–orbit coupling, a Hubbard U or long-range dispersion forces. VASP gives the energies, forces and stresses, and our own optimiser moves the atoms and the cell, with the stress corrected for the finite cutoff. In our tests, runs on one structure settled in states up to 0.17 eV per atom apart, and volumes were up to 8% too small.", "caveats": ["In our tests on magnetic metals, MS2's runs in VASP on one structure settled in states up to 0.17 eV per atom apart."]}, "structure": {"cell": {"a": 6.38, "c": 5.211}, "sites": [["Sc", "6h", 0.8311, 0.6622, 0.25], ["In", "2c", "1/3", "2/3", 0.25]], "relaxed_in": "MS2", "starting_structure": "a measured one from the Crystallography Open Database", "before_relaxation": {"space_group": "P6_3/mmc", "cell": {"a": 6.421, "c": 5.183}, "sites": [["Sc", "6h", 0.833, 0.666, 0.25], ["In", "2c", "1/3", "2/3", 0.25]]}}, "values": {"volume_Å3_per_atom": 22.97, "density_g_per_cm3": 4.51, "formation_energy_eV_per_atom": -0.317, "band_gap_eV": 0.0, "magnetic_order": "ferromagnetic", "net_spin_moment_μB_per_formula_unit": 1.6, "largest_atomic_spin_moment_μB": 0.37}, "measured": ["Measured at an unlisted temperature: a = 6.421 Å and c = 5.183 Å (Compton and Matthias, Acta Crystallographica 15, 94, 1962; COD 2310365). The relaxed volume is 0.7% smaller. In the measured cell, the relaxed fractional coordinates put every atom within 0.03 Å of its measured place."], "notes_on_the_results": {"notes": ["Relaxed Sc₃In: space group P6_3/mmc, 8 atoms in the primitive cell, 22.97 Å³ per atom, 4.51 g/cm³", "Neighbours: Sc has 8 Sc (2 at 3.15, 4 at 3.21 and 2 at 3.23 Å) and 4 In (2 at 3.18 and 2 at 3.19 Å) [anticuboctahedron]. In has 12 Sc (6 at 3.18 and 6 at 3.19 Å) [anticuboctahedron].", "Formation energy: −0.317 eV per atom, from hcp Sc (space group P6_3/mmc, ferromagnetic in MS2, unlike the real metal) and tetragonal In (space group I4/mmm).", "Magnetism: ferromagnetic, with a net moment of 1.60 μB per formula unit (μ₀M = 0.203 T). The moments within atomic spheres, whose radii are about 0.4 of each atom's shortest bond and so grow with it, are Sc 0.37 μB.", "This is the lowest state found from eight collinear starts. On the structure relaxed from parallel spins, rougher runs with fewer k-points give the states these energies in meV per Sc: parallel, 0; no moments, +35. With each relaxed and with the full k-points, the best other state lies 32 meV per Sc higher.", "Band gap (MS2): none, so it is a metal. The density of states at the Fermi level, averaged over about 0.1 eV, is 0.92 per eV per atom. Its spin polarisation is 46%, in favour of the majority spin."]}, "run_times": {"this_calculation": ["VASP, MS2 single point, 8 runs (8 atoms): from 4.3 min (150 k-points, light settings) to 29 min (150 k-points, spin-polarised, light settings) on 4 vCPUs, summing to 95 min.", "VASP, MS2 single point, 4 runs (spin-polarised): from 11 min (16 atoms, 75 k-points, light settings) to 35 min (16 atoms, 108 k-points, light settings) on 16 vCPUs (AMD EPYC), summing to 89 min.", "The learned potential PET-OMat, finite-difference Hessian to precondition DFT's relaxation, 2 runs (8 atoms): 8 to 9 s each on 4 vCPUs.", "VASP, MS2 relaxation, 2 runs (8 atoms, 150 k-points, 4 steps): 5.3 min and 17 min (spin-polarised) on 16 vCPUs (AMD EPYC).", "VASP, MS2 single point with band energies (8 atoms, 392 k-points, bands at 84 k-points, spin-polarised): 14 min on 16 vCPUs (AMD EPYC).", "Together these used 40 vCPU-hours."]}}